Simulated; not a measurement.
{"formula": "SrPt2In3", "space_group": "Cmcm", "property": "optical response and colour of a metal", "method": {"name": "r²SCAN", "program": "dft", "known_error": "In our tests on 21 metals, its reflectance near 633 nm missed the measured one by 4 percentage points in the median, but by 19 to 28 in copper, TiN and AuAl₂, and in an earlier test by 38 in VN."}, "notes": ["The spectrum is that of independent particles, without local fields or spin–orbit coupling. The free electrons' damping isn't calculated, but taken as 0.1 eV. The transitions between bands are smeared by 0.1 eV, and their lifetimes, which would smooth peaks and dips, are left out.", "A reflectance is a flat surface's at normal incidence, and the colour is that of its mirror reflection in daylight. They and ε are means over polarisations. The film is free-standing and has that mean ε, and the sunlight is AM1.5G. The sphere is far smaller than the wavelength, and a value for a range is a mean over photon energy.", "The lowest plasmon is taken as the first energy at which ε₁ rises through zero with an ε₂ under 2, or under 5 if that zero is sharp. The strongest peak of energy loss can lie far higher. Over 8 eV ε₁ often grazes zero, so the plasmon can be many eV wide, and another zero could have counted. Its energy hasn't been tested against measurement."], "values": {"unscreened_plasma_energy_of_free_electrons_eV": 4.31, "least_unscreened_plasma_energy_over_polarisations_eV": 3.01, "polarisation_of_plasmon_and_onset": "along b", "lowest_plasmon_eV": 11.69, "interband_onset_eV": null, "reflectance_percent": {"450 nm": 52, "550 nm": 55, "633 nm": 54, "650 nm": 54}, "permittivity_at_633_nm": {"ε1": 0.06, "ε2": 20}, "interband_ε2": {"0.5 eV": 37, "0.75 eV": 35, "1 eV": 30, "1.25 eV": 22, "1.5 eV": 19, "2 eV": 20, "3 eV": 11, "5 eV": 6.0}, "colour_CIELAB": {"L*": 79, "a*": -1, "b*": 2, "C*": 2}, "sunlight_absorbed_by_an_opaque_piece_percent": 42, "daylight_through_a_10_nm_film_percent": 25, "width_of_hyperbolic_range_eV": 0.0, "absorption_of_a_small_sphere_in_water_um2_per_um3": {"400 to 700 nm": 17, "700 to 1350 nm": 5.7}, "mean_interband_ε2_from_800_to_2500_nm": 28}, "structure": {"cell": {"a": 10.38, "b": 8.999, "c": 5.805}, "sites": [["Sr", "4c", 0, 0.1311, 0.25], ["Pt", "8e", 0.2718, 0, 0], ["In", "4c", 0, 0.5093, 0.25], ["In", "8g", 0.1719, 0.7721, 0.25]], "relaxed_in": "r²SCAN", "starting_structure": "a guess, made by putting other elements into a known structure and scaling its cell"}, "ground_state": {"method": "r²SCAN", "program": "dft", "energy_above_hull_meV_per_atom": 105, "magnetic_order": "none"}, "notes_on_the_results": {"notes": ["The free electrons' plasma energy is 4.31 eV (4.6 along a, 5.0 along b and 3.0 along c). The plasmon is given for light polarised along b, where the crystal conducts best. With the transitions between bands, the lowest plasmon lies at 11.69 eV, where that polarisation's ε₁ rises through zero and ε₂, with the free electrons' part, is 0.90.", "For light polarised along b, the ε₂ of the transitions between bands is already over 1 at 0.3 eV, the lowest energy that is looked at, so no onset is given. A clear window, in which it stays under 1 just above the plasmon, is looked for only where the plasmon lies under 5 eV.", "At 633 nm, by axis, ε is −2.0 + 24i along a, −3.5 + 15i along b and 5.7 + 20i along c. Depending on the polarisation, it reflects 58% along a, 54% along b and 50% along c, a contrast of 9 points by the unrounded values.", "The absorption of a small sphere of it in water has no strong, clear peak between 0.5 and 5 eV, but rises to 81 μm² per μm³ by 5 eV. The sphere's plasmon needs ε₁ near −3.5 and a small ε₂.", "From 0.52 eV to 3.64 eV, ε₁ is negative for one polarisation and positive for another. But to count as hyperbolic it has to be larger in size than ε₂ in both, and no such range is 0.05 eV wide. Within that stretch it comes nearest at 0.76 eV, where ε is −20 + 27i along a, −33 + 62i along b and 11 + 27i along c."]}, "run_times": {"this_property": ["r²SCAN single point with independent-particle optics (12 atoms, 240 k-points, 120-point k-mesh for the optics, 193 bands, k·p interpolation between the k-points): 2.9 min on 4 vCPUs (AMD EPYC)."]}}